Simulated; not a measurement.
{"formula": "SrLaAgSeS2", "space_group": "Cmcm", "property": "electric field gradients and quadrupole couplings", "method": {"name": "r²SCAN+rVV10", "program": "dft", "known_error": "In our tests on 74 crystals, 83 quadrupole couplings of various elements lay typically 10% from the measured ones, and within 25% four times in five, though small ones can be far off."}, "notes": ["The gradients are for atoms at rest. Vzz is the tensor's principal value of largest size. A coupling is the size of eQVzz/h, for the isotope's tabulated quadrupole moment Q (Stone, IAEA, INDC(NDS)-0833, 2021).", "The remaining notes are on the crystal's structure and ground state.", "r²SCAN+rVV10 puts Cu's and Ag's filled d levels too high, so such a compound's gap is typically 0.6 to 1.1 eV too narrow, and can close."], "values": {"sites": {"Ag": {"Vzz_1e21_V_per_m2": 4.13, "asymmetry": 0.32}, "Sr": {"Vzz_1e21_V_per_m2": -3.53, "asymmetry": 0.37, "isotope": "87Sr", "quadrupole_coupling_size_MHz": 26.0, "highest_NQR_line_MHz": 4.28}, "La": {"Vzz_1e21_V_per_m2": 5.54, "asymmetry": 0.61, "Vzz_axis": "at 81° to its shortest bond (to S)", "isotope": "139La", "quadrupole_coupling_size_MHz": 27.6, "highest_NQR_line_MHz": 5.69}, "Se": {"Vzz_1e21_V_per_m2": -10.3, "asymmetry": 0.39}, "S": {"Vzz_1e21_V_per_m2": 5.8, "asymmetry": 0.06, "isotope": "33S", "quadrupole_coupling_size_MHz": 9.73, "highest_NQR_line_MHz": 4.87}}}, "structure": {"cell": {"a": 4.162, "b": 13.539, "c": 11.029}, "sites": [["Ag", "4c", 0, 0.4778, 0.25], ["Sr", "4c", 0, 0.7649, 0.25], ["La", "4a", 0, 0, 0], ["Se", "4c", 0, 0.0979, 0.25], ["S", "8f", 0, 0.3621, 0.0721]], "relaxed_in": "r²SCAN+rVV10", "starting_structure": "a calculated one from the Open Quantum Materials Database"}, "ground_state": {"method": "r²SCAN+rVV10", "program": "dft", "energy_above_hull_meV_per_atom": 67, "magnetic_order": "none"}, "run_times": {"this_property": ["r²SCAN+rVV10 single point with electric field gradients (12 atoms, 144 k-points): 32 s on 4 vCPUs (AMD EPYC)."]}}